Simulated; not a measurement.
{"formula": "CdGaPS", "space_group": "R3m", "property": "effective masses", "method": {"name": "r²SCAN without spin–orbit coupling or phonons, as the bare bands' conductivity masses, averaged over each edge's carriers at 300 K", "program": "The DFT code and BoltzTraP2 26.3.1", "known_error": "In our tests against HSE06 with spin–orbit coupling, r²SCAN's mean masses were 8% off for the electrons of 12 semiconductors and 13% off for the holes of nine, which were mostly too light."}, "notes": ["A carrier's mass is the harmonic mean over directions.", "The distance to the next band is the least at one k-point, among the states within 0.1 eV of the edge.", "Spin–orbit coupling splits a degenerate valence top, and can make the holes' density-of-states mass lighter.", "The remaining notes are on the crystal's structure and ground state.", "The gap in r²SCAN is typically 20 to 30% too narrow, by our tests."], "structure": {"cell": {"a": 3.949, "c": 19.997}, "sites": [["Cd", "3a", 0, 0, 0], ["Ga", "3a", 0, 0, 0.4949], ["P", "3a", 0, 0, 0.1261], ["S", "3a", 0, 0, 0.6112]], "relaxed_in": "r²SCAN", "starting_structure": "a calculated one, made by putting other elements into a structure from the Materials Project or the Crystallography Open Database and relaxing it with the learned potential PET-OMat"}, "values": {"electron_mass_mₑ": 0.14, "electron_masses_by_direction_mₑ": {"in the ab plane": 0.13, "along c": 0.15}, "electron_density_of_states_mass_mₑ": 0.13, "effective_density_of_conduction_states_at_300_K_per_cm3": 1.2e+18, "conduction_bottom_at": "Γ", "distance_to_the_next_conduction_band_eV": 0.88, "hole_mass_mₑ": 0.48, "hole_masses_by_direction_mₑ": {"in the ab plane": 0.36, "along c": 1.4}, "hole_density_of_states_mass_mₑ": 1.2, "effective_density_of_valence_states_at_300_K_per_cm3": 3.1e+19, "valence_top_at": "Γ", "distance_to_the_next_valence_band_eV": 0.0}, "ground_state": {"method": "r²SCAN", "program": "dft", "energy_above_hull_meV_per_atom": 39, "magnetic_order": "none"}, "notes_on_the_results": {"notes": ["Two bands meet at the valence top."]}, "run_times": {"this_property": ["r²SCAN single point with band energies, 7 runs (4 atoms, 108 k-points): from 4 s (bands at 24 k-points) to 9 s (bands at 320 k-points) on 4 vCPUs (AMD EPYC), summing to 46 s.", "BoltzTraP2, band interpolation and Boltzmann transport (4 atoms, 4 bands, 447 irreducible k-points): 55 s on 4 vCPUs (AMD EPYC).", "Together these used 6.7 vCPU-minutes."]}}